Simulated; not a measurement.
{"conductor": "CoSi2 (fluorite)", "grain_boundary": "asymmetric 61.9° boundary (1 -5 5)/(-7 -1 1) (Σ17)", "guest": "C", "series": ["One C atom in each repeat of the asymmetric 61.9° boundary (1 -5 5)/(-7 -1 1) (Σ17) of CoSi2 (fluorite)"], "method_of_the_energies": "Plane-wave PAW DFT in our DFT code, at 0 K, without vibrations or spin–orbit coupling. The periodic cell has 236 atoms, and two boundaries about 15 Å apart, which an inversion makes alike. r²SCAN relaxed its atoms (to 0.015 eV/Å, on a coarser mesh, and without the program's test for saddles) and its third vector. The energies are single points on a mesh of 20 k-points in the whole zone, in a single layer along the normal, with a Gaussian smearing of 0.15 eV extrapolated to none, and with the search for lower electronic states on. Those in PBEsol and RPBE are on r²SCAN's structures, scaled evenly to each method's own bulk volume. The plane waves fade out smoothly around 540 eV in r²SCAN, 510 eV in PBEsol and 510 eV in RPBE. The segregation energy is the cost of moving the guest to the boundary from the perfect crystal, so a negative one favours the boundary. In the perfect crystal the guest is taken as an added atom, and has the lowest of 8 forms that r²SCAN relaxed, in holes that a learned potential proposed, or from starts based on forms that our separate searches had found in other cells. That cell is fixed, and has 144 sites and 80 k-points. Any of the host's formula units that are gained or lost count at the bulk's energy. The clean boundary has the same cutoffs and k-points.", "method_of_the_resistance": "Landauer transmission at zero bias between two semi-infinite perfect crystals, from plane-wave PAW DFT in our DFT code, in r²SCAN, PBEsol and LAK (the meta-GGA of Lebeda, Aschebrock and Kümmel), all on one structure. The junction's potential comes from a slab of 358 atoms, with about 15 Å or more of each crystal, k-points that span 38 Å or more, a Gaussian smearing of 0.1 eV and no search for lower electronic states. Each crystal's potential comes from a bulk run of its own. The plane waves fade out smoothly around 540 eV in r²SCAN, 510 eV in PBEsol and 570 eV in LAK. The conductance per area, G, is averaged over the electrons' energies at 300 K, with the atoms at rest, and is summed over 58 inequivalent k-points in r²SCAN, on a fixed mesh of 14×8. With G₁ and G₂ the perfect crystals' ballistic conductances, the specific resistance is 1/G − (1/G₁ + 1/G₂)/2, a formula that takes the arriving electrons' directions to be randomised. 1 fΩ m² is 10⁻¹⁵ Ω m². The junction is one boundary of the periodic cell, cut midway to the next on each side, and not relaxed again. The program's second, refined self-consistent run was left out.", "structure_found_by": "The clean boundary is the lowest that r²SCAN relaxed after a search on learned potentials. The learned potential PET-MAD relaxed one C atom in each of 222 of the boundary's holes, which gave 107 unlike sites that lie within 4 Å of its plane and beside a disturbed atom. This series takes that potential's three lowest, and others spread evenly over its ranks. This one was number 3 from the lowest, and r²SCAN relaxed it, with no annealing. The guests repeat with the cell.", "tests": "For three lone O and C atoms at such boundaries in Ru and Cu, finer meshes at the boundary changed the segregation energy by at most 0.025 eV (2.5%). A finer sum over k-points, with 15 Å of each crystal in place of 11, changed the added resistance by at most 3% of itself. Thicker grains weren't tested with a guest. Without one, grains about 1.7 times as thick changed the resistance by 7% in MoSi2, by 4% in Cu and by under 2% in seven other conductors. On 15 ordered grain boundaries in 11 conductors, 25 Å of each crystal in the slab changed the resistance by at most 0.5%. As a second code, SIESTA with TBtrans repeated 21 of our smaller general boundaries and faults in PBEsol, on the same structures and by the same formula. Of those, 9 had guests, and all were drawn at random. Our DFT code's whole resistance differed from SIESTA's by a median 0.9%, and by at most 19%.", "lab_check": "We found no usable measurement of what a known amount of an impurity adds to a boundary's resistance. On elemental metals' clean boundaries this method missed its lab check, as in earlier studies, since real polycrystals resisted up to several times as much. These energies haven't been compared with measurements.", "geometry": {"chosen": "At random, from the boundaries with unlike planes on the two sides that fit a small periodic cell, are turned by over 15° and lie over 10° from a symmetric one, leaving out those near Σ3 to Σ11. It stands for a general boundary, but isn't a draw from a real film's.", "lower grain": {"plane": "(1 -5 5)", "along_x": "[0 -1 -1]"}, "upper grain": {"plane": "(-7 -1 1)", "along_x": "[0 -1 -1]"}, "disorientation_deg": 61.9, "that_smallest_equivalent_rotation's_axis_from_the_boundary's_normal_deg": 37, "sigma": 17, "largest_strain_of_either_grain_in_the_plane_percent": 0.0, "r²SCAN_lattice_constants_A": [5.316, 5.316, 5.316]}, "doubts": ["Some of these results are doubtful; see the notes after them."], "guests_per_nm2": 0.99, "segregation_energy_eV": {"r²SCAN": -0.5, "PBEsol": -0.36, "RPBE": -0.56}, "resistance": {"r²SCAN": {"specific_resistance_fOhm_m2": 3.09, "conductance_per_fOhm_m2": 0.2299, "perfect_crystal's_ballistic_conductance_per_fOhm_m2": {"lower grain": 0.8, "upper grain": 0.792}, "percent_of_channels_reflected": {"lower grain": 71.3, "upper grain": 71.0}, "percent_that_must_reflect_for_want_of_a_channel_at_the_same_wavevector_of_this_cell": {"lower grain": 6.0, "upper grain": 5.0}, "change_in_the_resistance_on_every_other_k_point_percent": 1.6}, "PBEsol": {"specific_resistance_fOhm_m2": 2.94, "conductance_per_fOhm_m2": 0.2388, "perfect_crystal's_ballistic_conductance_per_fOhm_m2": {"lower grain": 0.806, "upper grain": 0.801}, "percent_of_channels_reflected": {"lower grain": 70.4, "upper grain": 70.2}, "percent_that_must_reflect_for_want_of_a_channel_at_the_same_wavevector_of_this_cell": {"lower grain": 6.0, "upper grain": 5.0}, "change_in_the_resistance_on_every_other_k_point_percent": 2.3}, "LAK": {"specific_resistance_fOhm_m2": 3.28, "conductance_per_fOhm_m2": 0.2201, "perfect_crystal's_ballistic_conductance_per_fOhm_m2": {"lower grain": 0.796, "upper grain": 0.784}, "percent_of_channels_reflected": {"lower grain": 72.3, "upper grain": 71.9}, "percent_that_must_reflect_for_want_of_a_channel_at_the_same_wavevector_of_this_cell": {"lower grain": 6.0, "upper grain": 5.0}, "change_in_the_resistance_on_every_other_k_point_percent": 0.6}}, "its_range_across_methods_as_percent_of_their_mean": 10.8, "resistivity_that_one_such_boundary_across_a_line_every_10_nm_would_add_uOhm_cm": {"r²SCAN": 30.9, "PBEsol": 29.4, "LAK": 32.8}, "the_clean_boundary": {"r²SCAN_energy_J_m2": 1.13, "specific_resistance_fOhm_m2": {"r²SCAN": 2.97, "PBEsol": 2.86, "LAK": 3.09}}, "added_resistance": {"fOhm_m2": {"r²SCAN": 0.13, "PBEsol": 0.08, "LAK": 0.19}, "as_percent_of_the_clean": {"r²SCAN": 4.3, "PBEsol": 2.9, "LAK": 6.1}, "agreement": "Every method has the resistance rise.", "fOhm_m2_on_every_other_k_point": {"r²SCAN": 0.12, "PBEsol": 0.1, "LAK": 0.17}}, "the_boundary": {"about": "In r²SCAN, against the perfect crystal with as many atoms. An atom is disturbed if its dozen or so nearest neighbours lie, as a root mean square, over 0.23 Å from their places on either side, where one of the wrong element counts as missing. Those counts, the distances and the holes are of the host's atoms alone. A guest's neighbours reach to 1.25 times its shortest bond to another element, allowing for the atoms' sizes.", "guests": [{"height_over_the_boundary's_plane_A": 0.0, "neighbours_A": [["Si", 1.83], ["Si", 1.91], ["Si", 1.95], ["Si", 1.96], ["Co", 2.31]], "Voronoi_volume_A3": 10.9}], "the_guest_in_the_bulk": {"sort": "an added atom, 0.3 Å from a site of Co, which leaves 1 Co over 1 Å from any site", "neighbours_A": [["Si", 2.09], ["Si", 2.11], ["Si", 2.11], ["Si", 2.11], ["Si", 2.24], ["Si", 2.59], ["Si", 2.59]], "Voronoi_volume_A3": 10.4}, "farthest_that_a_host_atom_moved_A": 0.36, "with_the_guests": {"repeat's_area_A2": 100.9, "excess_volume_A3_per_A2": 0.2, "disturbed_atoms_per_nm2": 68.4, "thickness_of_their_layer_A": 9.1, "change_in_pairs_within_2.48_A_per_nm2": {"Si–Si": 10.9, "Si–Co": -17.8, "Co–Co": 0.0}, "shortest_distances_A": {"Si–Si": {"here": 2.28, "in_the_bulk": 2.66}, "Si–Co": {"here": 2.17, "in_the_bulk": 2.3}, "Co–Co": {"here": 2.56, "in_the_bulk": 3.76}}, "roomiest_hole's_distance_to_its_atoms_A": {"here": 2.31, "in_the_bulk": 2.3}}, "clean": {"repeat's_area_A2": 100.9, "excess_volume_A3_per_A2": 0.18, "disturbed_atoms_per_nm2": 66.4, "thickness_of_their_layer_A": 9.1, "change_in_pairs_within_2.48_A_per_nm2": {"Si–Si": 5.9, "Si–Co": -12.9, "Co–Co": 0.0}, "shortest_distances_A": {"Si–Si": {"here": 2.29, "in_the_bulk": 2.66}, "Si–Co": {"here": 2.17, "in_the_bulk": 2.3}, "Co–Co": {"here": 2.54, "in_the_bulk": 3.76}}, "roomiest_hole's_distance_to_its_atoms_A": {"here": 2.3, "in_the_bulk": 2.3}}}, "structure": {"repeat_in_the_plane_A": [[7.5173, 0.0, 0.0], [1.8793, 13.4211, 0.0]], "lower_crystal": {"fills_the_heights_below_A": 0.0, "vectors_A": [[-3.7586, 0.0, 0.0], [-1.8793, -13.4211, 0.0], [0.0, 5.2632, 0.7443]], "atoms_A": [["Co", 7.517, 10.79, -0.372], ["Si", 5.638, 12.105, -0.186], ["Si", 1.879, 14.737, 0.186]]}, "atoms_between_A": [["Si", 3.759, 1.307, 0.226], ["Si", 7.515, 1.312, 0.236], ["Co", 5.636, 2.671, 0.448], ["Co", 1.879, 2.663, 0.471], ["Si", 3.754, 4.002, 0.731], ["Si", 7.514, 4.002, 0.732], ["Si", 7.525, 6.587, 0.979], ["Co", 5.642, 7.894, 0.984], ["Co", 1.887, 7.909, 0.995], ["Si", 3.758, 6.581, 0.996], ["Si", 7.523, 9.216, 1.2], ["Si", 3.771, 9.213, 1.21], ["Si", 7.521, 11.756, 1.64], ["Si", 3.77, 11.755, 1.645], ["Co", 1.889, 13.059, 1.872], ["Co", 5.636, 13.075, 1.893], ["Si", 5.646, 0.989, 2.016], ["Si", 1.879, 1.008, 2.065], ["Si", 5.629, 3.751, 2.468], ["Si", 1.875, 3.723, 2.497], ["Si", 5.629, 6.502, 2.817], ["Si", 1.878, 6.515, 2.824], ["Si", 5.656, 9.034, 2.858], ["Co", 7.52, 5.178, 2.864], ["Si", 1.901, 9.053, 2.866], ["Co", 3.742, 5.149, 2.881], ["Co", 7.528, 10.146, 3.44], ["Co", 3.791, 10.152, 3.441], ["Si", 1.898, 11.537, 3.55], ["Si", 5.669, 11.55, 3.564], ["Si", 7.513, 0.667, 3.892], ["Si", 3.78, 0.699, 3.918], ["Co", 5.643, 2.016, 4.06], ["Si", 7.474, 3.32, 4.162], ["Co", 1.845, 2.014, 4.18], ["Si", 3.759, 3.279, 4.203], ["Si", 7.515, 6.757, 4.536], ["Si", 3.748, 6.722, 4.546], ["Co", 5.623, 8.007, 4.792], ["Co", 1.884, 8.037, 4.806], ["Si", 7.552, 11.334, 5.351], ["Si", 3.819, 11.278, 5.372], ["Si", 1.965, 0.309, 5.662], ["Co", 1.931, 12.518, 5.727], ["Si", 5.717, 0.532, 5.737], ["Co", 7.499, 4.92, 5.739], ["Co", 3.729, 4.878, 5.76], ["Si", 5.63, 3.593, 5.796], ["Si", 1.808, 3.688, 5.798], ["Co", 5.718, 12.594, 5.828], ["Si", 7.535, 8.962, 6.039], ["Si", 3.781, 8.933, 6.07], ["Si", 5.621, 6.153, 6.187], ["Si", 1.866, 6.218, 6.217], ["C", 1.473, 1.883, 6.458], ["Si", 1.903, 10.606, 6.906], ["Si", 5.686, 10.585, 6.914], ["Co", 5.667, 8.405, 7.322], ["Co", 1.9, 8.431, 7.366], ["Si", 7.589, 0.9, 7.407], ["Si", 3.982, 0.675, 7.628], ["Si", 5.718, 2.516, 7.808], ["Si", 7.69, 4.578, 7.994], ["Si", 3.708, 4.56, 7.996], ["Si", 1.946, 2.765, 8.087], ["Co", 1.994, 12.233, 8.387], ["Co", 5.693, 12.108, 8.474], ["Si", 5.672, 6.472, 8.586], ["Si", 1.913, 6.403, 8.625], ["Si", 7.555, 8.201, 8.819], ["Si", 3.79, 8.2, 8.82], ["Co", 3.873, 2.424, 9.084], ["Co", 7.522, 2.496, 9.164], ["Si", 1.933, 10.028, 9.278], ["Si", 5.687, 9.956, 9.288], ["Co", 5.664, 4.274, 9.477], ["Si", 7.616, 11.882, 9.653], ["Si", 3.804, 11.868, 9.692], ["Co", 3.812, 6.044, 9.79], ["Co", 7.526, 6.052, 9.796], ["Si", 0.061, 0.32, 10.089], ["Si", 3.824, 0.272, 10.128], ["Si", 1.94, 2.105, 10.498], ["Si", 5.69, 2.042, 10.5], ["Co", 7.58, 9.715, 10.535], ["Co", 3.797, 9.707, 10.543], ["Si", 3.742, 3.97, 10.85], ["Si", 7.639, 4.0, 10.876], ["Si", 1.923, 5.814, 11.177], ["Si", 5.674, 5.894, 11.228], ["Co", 1.937, 0.026, 11.376], ["Co", 5.706, -0.007, 11.397], ["Si", 7.566, 7.646, 11.526], ["Si", 3.806, 7.638, 11.529], ["Si", 5.689, 9.491, 11.883], ["Si", 1.93, 9.485, 11.898], ["Co", 5.689, 3.735, 12.042], ["Co", 1.94, 3.698, 12.139], ["Si", 3.814, 11.307, 12.249], ["Si", 7.58, 11.29, 12.25], ["Si", 1.947, 13.156, 12.68], ["Si", 5.693, 13.157, 12.68], ["Co", 1.926, 7.382, 12.829], ["Co", 5.687, 7.417, 12.86], ["Si", 5.699, 1.609, 13.042], ["Si", 1.936, 1.591, 13.072], ["Si", 7.556, 3.437, 13.417], ["Si", 3.832, 3.434, 13.417], ["Co", 5.694, 11.052, 13.566], ["Co", 1.942, 11.049, 13.575], ["Si", 5.692, 5.293, 13.771], ["Si", 1.934, 5.285, 13.791], ["Si", 3.804, 7.132, 14.158], ["Si", 7.57, 7.136, 14.159], ["Co", 3.834, 1.326, 14.344], ["Co", 7.561, 1.331, 14.347], ["Si", 1.936, 8.954, 14.528], ["Si", 5.695, 8.972, 14.548]], "upper_crystal": {"fills_the_heights_above_A": 14.713, "vectors_A": [[-3.7586, 0.0, 0.0], [1.8794, -13.4211, 0.0], [0.0, 3.6842, 0.7443]], "atoms_A": [["Co", 5.695, 10.012, 18.806], ["Si", 3.816, 10.275, 17.504], ["Si", 0.057, 10.801, 14.899]]}}, "notes_on_the_results": {"doubts": ["Atoms in the middle between the two boundaries lie up to 0.2 Å from the crystal's sites, so the junction is strained where it meets the perfect crystals, and a longer cell may give other values.", "In r²SCAN, PBEsol and LAK: a crystal's potential in the slab strays from its bulk's by over 0.15 eV somewhere, so the slab may be too short."]}, "run_times": ["relaxations of the guest in the boundary's holes, on the learned potential PET-MAD (236 atoms): 1,039 s on 32 vCPUs (AMD EPYC).", "r²SCAN relaxation of the boundary with its guest, in our DFT code (236 atoms): 592 s on 16 vCPUs (AMD EPYC 9755).", "r²SCAN single points of the grains' perfect crystals, in our DFT code (3 atoms): 8 s on one H200.", "r²SCAN relaxation of the clean boundary, in our DFT code (234 atoms): 9 s on one H200.", "relaxations of the guest in the perfect crystal's holes, on the learned potential PET-MAD (145 atoms): 310 s on 32 vCPUs (AMD EPYC).", "r²SCAN relaxation of the guest in the perfect crystal, in our DFT code, 8 runs (145 atoms): 11 to 16 s each on one H100.", "r²SCAN single point of the perfect supercell, in our DFT code, 2 runs (144 atoms): 8 to 59 s each on one H200.", "r²SCAN single point of the guest in the perfect crystal, in our DFT code, 4 runs (145 atoms): 69 to 75 s each on one H100.", "PBEsol relaxation of the bulk, in our DFT code (3 atoms): 7 s on 16 vCPUs (AMD EPYC).", "PBEsol single point of the guest in the perfect crystal, in our DFT code (145 atoms): 41 s on one H100.", "PBEsol single point of the perfect supercell, in our DFT code (144 atoms): 26 s on one H200.", "RPBE relaxation of the bulk, in our DFT code (3 atoms): 10 s on 16 vCPUs (AMD EPYC).", "RPBE single point of the guest in the perfect crystal, in our DFT code (145 atoms): 44 s on one H100.", "RPBE single point of the perfect supercell, in our DFT code (144 atoms): 36 s on one H200.", "r²SCAN single point of the bicrystal with its guests, in our DFT code (236 atoms): 1,872 s on 32 vCPUs (Intel Xeon).", "r²SCAN single points of the grains' perfect crystals, in our DFT code (3 atoms): 17 s on one H100.", "PBEsol single point of the bicrystal with its guests, in our DFT code (236 atoms): 1,174 s on 32 vCPUs (Intel Xeon).", "PBEsol single points of the grains' perfect crystals, in our DFT code (3 atoms): 12 s on one H100.", "RPBE single point of the bicrystal with its guests, in our DFT code (236 atoms): 1,865 s on 32 vCPUs (Intel Xeon).", "RPBE single points of the grains' perfect crystals, in our DFT code (3 atoms): 12 s on one H100.", "r²SCAN single point of the bicrystal, in our DFT code (234 atoms): 55 s on one H100.", "PBEsol single point of the bicrystal, in our DFT code (234 atoms): 28 s on one H100.", "RPBE single point of the bicrystal, in our DFT code (234 atoms): 45 s on one H100.", "r²SCAN transmission in our DFT code, 2 runs (357 to 358 atoms): 184 to 185 s each on one H100.", "PBEsol transmission in our DFT code, 2 runs (357 to 358 atoms): 174 to 177 s each on one H100.", "LAK transmission in our DFT code, 2 runs (357 to 358 atoms): 200 to 203 s each on one H100.", "r²SCAN relaxation of the boundary with its guests taken out again, in our DFT code (234 atoms): 391 s on 16 vCPUs (AMD EPYC 9755)."]}